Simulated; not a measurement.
{"series": "On ZnF₂(110), a reagent hands one Cl to one Zn atom that has 1 already, and leaves with one of the surface's halogen atoms", "what_changes": "the reagent", "about": "These values are gathered from the members' own records, and the series may have further members that aren't given here. A pair of members is compared in the methods that have both. The methods disagree on it if two put it in opposite orders, each by more than any stated margin, and it's otherwise too close to tell if one is within that margin. Signs are counted likewise. A percentage is null where the mean size is within the margin. Agreement between methods doesn't show that they're right.", "quantities": [{"quantity": "the reaction energy, in eV", "methods_and_checks": ["A model of a step in thermal atomic layer etching. Materials and reagents are varied systematically, so this pair needn't be a known or workable etch. A star marks what is bound to the surface. Each gas is the one written molecule, though some would condense or form dimers, as those of Al and Ga do strongly. Plane-wave PAW DFT on slabs in the DFT code, with no zero-point terms. A learned potential proposed the structures, r²SCAN+rVV10 converged them, and any other method is a single point on those. This sort missed our check against the temperatures at which chlorosilanes begin to exchange Cl for F on fluoride powders, which tests only an order. Over 14 cases, the path's highest point over the free reagent in r²SCAN+rVV10 put 16 of 22 like pairs (73%) in the measured order, where the mark was 75% and chance gives 50%. No other reagent or sort of surface was tested. Si(CH₃)₄, which doesn't react, lay above SiCl₄ on 5 of the 5 fluorides that have both values, where the mark was 5 of 6. No single step's measured barrier was found. RPBE has no dispersion term, so can put a state that dispersion binds, as it does a large adsorbed molecule, far too high. The methods' agreement is therefore also counted without it. A search with twice the effort and another seed led DFT to a highest saddle or a product over 0.1 eV lower in 8 of 28 repeated cases (by up to 1.19 eV), and to another sort of outcome in 3. On bare oxides alone, it found a lower one in 4 of 7. "], "members": [{"member": "AlCl(CH₃)₂", "note": "F* + AlCl(CH₃)₂ → Cl* + AlF(CH₃)₂. The forms with several ligands are from one search alone. The surface after is in the lowest form that was found with the ligand on that atom, and not the path's own. Its own record lists a doubt.", "r²SCAN+rVV10": -0.52, "rev-vdW-DF2": -0.5, "RPBE": -0.18, "HSE06-D3(BJ)": -0.53, "ωB97M-V": -0.48}, {"member": "BCl₃", "note": "F* + BCl₃ → Cl* + BFCl₂. The forms with several ligands are from one search alone. The surface after is in the lowest form that was found with the ligand on that atom, and not the path's own. Its own record lists a doubt.", "r²SCAN+rVV10": -0.91, "rev-vdW-DF2": -0.81, "RPBE": -0.51, "HSE06-D3(BJ)": -0.92, "ωB97M-V": -0.88}], "agreement": {"margin": 0.03, "all methods": {"on_each_member's_sign": {"agree": 2, "disagree": 0}, "on_each_pair's_order": {"agree": 1, "disagree": 0}}, "rev-vdW-DF2 against r²SCAN+rVV10": {"on_each_member's_sign": {"agree": 2, "disagree": 0}, "on_each_pair's_order": {"agree": 1, "disagree": 0}, "mean_difference": 0.06, "mean_absolute_difference_as_percent_of_the_mean_size": 8.4, "mean_absolute_difference_in_changes_between_members_as_percent_of_their_mean_size": 20.5}, "RPBE against r²SCAN+rVV10": {"on_each_member's_sign": {"agree": 2, "disagree": 0}, "on_each_pair's_order": {"agree": 1, "disagree": 0}, "mean_difference": 0.37, "mean_absolute_difference_as_percent_of_the_mean_size": 51.7, "mean_absolute_difference_in_changes_between_members_as_percent_of_their_mean_size": 15.4}, "HSE06-D3(BJ) against r²SCAN+rVV10": {"on_each_member's_sign": {"agree": 2, "disagree": 0}, "on_each_pair's_order": {"agree": 1, "disagree": 0}, "mean_difference": -0.01, "mean_absolute_difference_as_percent_of_the_mean_size": 1.4, "mean_absolute_difference_in_changes_between_members_as_percent_of_their_mean_size": 0.0}, "ωB97M-V against r²SCAN+rVV10": {"on_each_member's_sign": {"agree": 2, "disagree": 0}, "on_each_pair's_order": {"agree": 1, "disagree": 0}, "mean_difference": 0.035, "mean_absolute_difference_as_percent_of_the_mean_size": 4.9, "mean_absolute_difference_in_changes_between_members_as_percent_of_their_mean_size": 2.6}}}]}